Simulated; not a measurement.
{"formula": "RhPdP", "space_group": "Pnma", "property": "relaxed structure and formation energy", "method": {"name": "r²SCAN", "program": "dft", "known_error": "On compounds other than oxides and halides in our tests, it missed measured formation enthalpies by 0.06 eV per atom and volumes by 1.6% on average. Its competing phases and elements may have used any of our builds. Put on one zero, their energies agreed within 0.13 meV per atom in nine of ten, but about one magnetic run in fifty ended in another state."}, "notes": ["A learned potential took the relaxation's first steps, and DFT finished it. No distortion of lower symmetry was looked for, except any that an order of spins or orbitals brings, so the crystal may be unstable against one.", "The hull is built from a list of measured and predicted phases of these elements, in the same method. Most of those were relaxed by a learned potential and then loosely by DFT, which in a few left the potential's cell as it was.", "In our tests the cohesive energies of 22 transition metals missed by 0.4 eV per atom on average, and a compound carries its elements' errors in proportion.", "The states at the Fermi level are averaged over about 0.1 eV.", "The formation energy is relative to fcc Rh, fcc Pd (ferromagnetic in r²SCAN, unlike the real metal; the moments lower that metal by about 10 meV per Pd atom) and black P (measured enthalpies usually start from red P or else from white P, which lies higher)."], "caution": "Some of these results are doubtful; see the notes after them.", "structure": {"cell": {"a": 6.507, "b": 3.712, "c": 6.85}, "sites": [["Rh", "4c", 0.1383, 0.25, 0.0793], ["Pd", "4c", 0.0398, 0.25, 0.6529], ["P", "4c", 0.2745, 0.25, 0.3836]], "relaxed_in": "r²SCAN", "before_relaxation": {"source": "a guess, made by putting other elements into another crystal's structure, and relaxing or resizing it with learned potentials", "space_group": "Pnma", "cell": {"a": 6.47, "b": 3.781, "c": 6.823}, "sites": [["Rh", "4c", 0.1405, 0.25, 0.0755], ["Pd", "4c", 0.0396, 0.25, 0.6523], ["P", "4c", 0.2745, 0.25, 0.3828]]}}, "values": {"formation_energy_eV_per_atom": -0.698, "energy_above_hull_meV_per_atom": 0, "cohesive_energy_eV_per_atom": 5.01, "band_gap_eV": 0.0, "states_at_fermi_level_per_eV_per_atom": 0.18, "unenhanced_sommerfeld_coefficient_mJ_per_K2_per_mol_of_atoms": 0.43, "density_g_per_cm3": 9.65, "volume_Å3_per_atom": 13.79, "magnetic_order": "none", "dimensions_of_bonding": 3, "is_polar": false, "nearest_neighbours_Å": {"Rh–P": 2.27, "Pd–P": 2.39}, "neighbours": {"Rh": "4 P (1 at 2.27, 2 at 2.36 and 1 at 2.38 Å), 2 Rh at 2.80 Å and 6 Pd at 2.84 to 3.06 Å [RhP₄ tetrahedron, angles 104 to 115°]", "Pd": "5 P (1 at 2.39, 2 at 2.72 and 2 at 2.77 Å), 6 Rh at 2.84 to 3.06 Å and 2 Pd at 2.85 Å", "P": "4 Rh (1 at 2.27, 2 at 2.36 and 1 at 2.38 Å) and 5 Pd (1 at 2.39, 2 at 2.72 and 2 at 2.77 Å)"}, "lowest_mixture_of_other_formulas": [{"formula": "Pd3P", "space_group": "Pnma", "share_of_atoms": 0.444, "formation_energy_eV_per_atom": -0.509, "structure_is_from": "the Materials Project"}, {"formula": "Rh2P", "space_group": "Fm-3m", "share_of_atoms": 0.444, "formation_energy_eV_per_atom": -0.844, "structure_is_from": "the Materials Project"}, {"formula": "RhP2", "space_group": "P2_1/c", "share_of_atoms": 0.111, "formation_energy_eV_per_atom": -0.741, "structure_is_from": "the Materials Project"}], "energy_above_that_mixture_meV_per_atom": -14}, "notes_on_the_results": {"notes": ["Through its 4 P, Rh shares edges with 2 Rh and 6 Pd, and corners with 8 Rh (Rh–P–Rh 104 to 128°) and 8 Pd. Through its 5 P, Pd shares edges with 6 Rh and 6 Pd, and corners with 8 Rh and 8 Pd (Pd–P–Pd 137°).", "Learned potentials relaxed some other structures of this formula and put them higher, and DFT didn't calculate them, so one may still be lower. The nearest is in space group P4/nmm, and is estimated to lie about 25 meV per atom higher.", "The relaxed crystal is itself among the listed phases, one built by analogy with a form of NbRhP.", "No lower state came from starting with parallel spins.", "It has no gap, as the valence and conduction bands overlap, by at least 0.58 eV."]}, "run_times": {"relaxation_and_ground_state": ["The learned potential PET-MAD, first guess at the structure, which DFT may not use (12 atoms): 10 s on 4 vCPUs (AMD EPYC).", "r²SCAN single point, 5 runs (12 atoms): from 10 s (192 k-points, light settings) to 28 s (528 k-points) on 4 vCPUs (AMD EPYC), summing to 82 s.", "r²SCAN relaxation (12 atoms, 224 k-points, 6 steps): 15 s on 16 vCPUs (AMD EPYC).", "r²SCAN single point with band energies, 2 runs (12 atoms, 270 k-points): 13 s (bands at 254 k-points) and 22 s (bands at 753 k-points) on 16 vCPUs (AMD EPYC).", "r²SCAN single point with band energies, 2 runs (12 atoms, 270 k-points): 15 s (bands at 14 k-points) and 16 s (bands at 7 k-points) on 4 vCPUs (AMD EPYC).", "Together these used 22 vCPU-minutes."]}}